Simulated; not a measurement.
{"fragment": "CH3CHI", "formula": "C2H4I", "covered_by": "Cl*, 10 in the cell, or 8.9 a nm²", "face": "Mo(110)", "about": "Part of a network of reactions for the thermal atomic layer deposition of Mo on itself. The slab was cut from the crystal at rev-vdW-DF2's lattice (a = 3.149 Å), and is 6.7 Å thick, with its lowest 50% of atoms held. In rev-vdW-DF2's tests of this slab with Cl, CO and an adatom, a finer k-mesh than the energies' moved an energy of adsorption by up to 0.03 eV (1.5%), a wider cell (where the site was the same) by 0.02 eV (0.8%), and more held layers by 0.02 eV (0.9%), where the percentages are of those energies' mean size. ", "method": "Plane-wave PAW DFT in our DFT code. rev-vdW-DF2 made the structures and vibrations, from starts that learned potentials proposed, and r²SCAN+rVV10, optB88-vdW and RPBE are single points on those structures. optB88-vdW is close kin to rev-vdW-DF2, so their agreement shows little. RPBE has no dispersion, so it binds large fragments too weakly, to the slab and to each other. A star marks what is adsorbed. Energies are electronic, with no zero-point energy unless they say so. PET-MAD ran with D3 dispersion. The slab is Mo64, with its lowest 32 atoms held, in a cell of 1.12 nm² by 25 Å, with a dipole correction. Its k-mesh is 2×2 shifted for structures and 3×3 for energies, which are extrapolated from a Gaussian smearing of 0.2 eV. Each energy had a search for lower electronic states. rev-vdW-DF2's also tested for a magnet, and the other methods have spin only where it found one. In a bond or a structure the slab's atoms are marked (s) and the layer's (l), and z is from the slab's highest atom under the layer alone. Atoms count as bonded within 1.22 times the sum of their covalent radii plus 0.1 Å, and hollows of different stacking aren't told apart. Wavenumbers are with the slab held still, so by the reduced mass the stretch of a bond to one of its atoms is too low, by up to about half where that atom is much the lighter. The layer is held still too, so the stretch of a heavy atom's bond to one of its light atoms can be several times too low. The layer's copies are spectators, and whatever the equation names is added to them. Every structure has that same count, which stay whole on the slab but are arranged anew, and its energy is taken against the layer alone, as its own search arranged it, which needn't be the lowest way. What is added can squeeze the spectators into the rest of a small cell, which can cost more than on a wide face at this coverage. Only a metal atom that is added, bare or in a complex, may bond to spectators, and not if one of its ligands is their like. Any other bond to one counts as another species, and so as another step. Whether such a layer would form, or last at a process's temperature, isn't tested here.", "the_layer_alone_in_rev-vdW-DF2": {"copies_by_their_bonds": {"Cl to 3 Mo": 10}}, "known_errors": ["Against 9 binding energies of H, O and small molecules on Ru, Rh and Ir, derived from measurements, the mean absolute error was 0.33 eV (29% of the mean size) in rev-vdW-DF2, 0.49 (43%) in r²SCAN+rVV10, 0.33 (29%) in optB88-vdW and 0.29 (25%) in RPBE. In rev-vdW-DF2, all of them were too strong. RPBE's error is mostly that of NH₃ and two alkanes, which it binds too weakly or not at all. In rev-vdW-DF2, 7 differences between them of over 0.2 eV (0.61 on average) were 25% off, and 100% had the right sign. So rev-vdW-DF2 missed our pass mark (0.2 eV and 25%, with differences under 50% off and 85% right in sign). Trends between faces are barely tested. No measured case had a halogen, a precursor or a large ligand, or was on Mo or a compound.", "That check is of clean faces. Among spectators only two values were checked, water's binding among O on Ru and CO's barrier to burning among O on Rh (with 0.44 of a layer, against the measured 0.5), and the mean absolute error was 0.18 eV (20% of the mean size) in rev-vdW-DF2, 0.33 (37%) in r²SCAN+rVV10, 0.18 (21%) in optB88-vdW and 0.27 (30%) in RPBE. These are too few for a pass.", "A lower arrangement may exist. A fragment that is no step's reactant has seldom had such a start.", "Of 161 random states and tops on covered faces, a search twice as long from another seed found one lower by over 0.1 eV for 29 (18%), by 1.12 eV at most, and only a higher one for 25. It found one for 1 of the 2 that had none.", "In 14 random cases with no spin in the narrower cells, VASP's r²SCAN+rVV10 gave the saddles' heights over their two ends within 0.008 eV of this program's on average (1.0% of their mean size), and 0.04 eV at worst."], "search": "The learned potential PET-MAD relaxed 56 starts, and then 32 changes to the lowest. Some were set aside, as it broke up (23 starts). Another learned potential relaxed the lowest again. DFT relaxed 5 of the proposed structures.", "reaction": "2 CH4(g) + HI(g) → CH3CHI* + 2.5 H2(g)", "its_energy_eV": {"covered": {"rev-vdW-DF2": 2.54, "r²SCAN+rVV10": 2.61, "optB88-vdW": 2.47, "RPBE": 4.34, "range": "1.87 eV, 63% of their mean size (0.14 eV without RPBE)", "signs": "agree"}}, "in_rev-vdW-DF2": {"bonded": "C to 1 Mo", "bonds_to_the_slab_Å": {"C5–Mo(s)": [2.25]}, "own_bonds_Å": {"C1–H2": 1.1, "C1–H3": 1.1, "C1–H4": 1.1, "C1–C5": 1.52, "C5–H6": 1.09, "C5–I7": 2.24}, "bader_charge_e": -0.41, "bader_charges_e": {"C1": 0.03, "H2": 0.0, "H3": 0.01, "H4": -0.0, "C5": -0.43, "H6": 0.04, "I7": -0.06}, "work_function_eV": {"the_layer_alone": 4.63, "with_it": 4.76}, "wavenumbers_cm-1": "45 59 72 127 215 243 296 358 428 916 943 1020 1036 1207 1344 1415 1436 2935 2991 3017 3039", "to_the_nearest_spectators_Å": ["H6–Cl(l) 2.45", "H6–Cl(l) 2.49", "H2–Cl(l) 2.56"], "structure_Å": "C1 0.00 0.00 3.14; H2 0.17 1.00 2.72; H3 -0.36 0.13 4.17; H4 0.97 -0.52 3.18; C5 -1.03 -0.72 2.28; H6 -1.99 -0.21 2.40; I7 -1.59 -2.54 3.46; Mo(s) -0.70 -1.20 0.11; Cl(l) -2.50 2.08 1.73; Cl(l) -4.35 -0.60 1.73; Cl(l) 1.63 2.85 1.72"}, "notes": ["On the clean face it relaxed to CH3CH* + I*."], "run_times": ["a search for a fragment's layers with the learned potential PET-MAD (80 atoms): 1,005 s on 16 vCPUs (AMD EPYC).", "anneals by molecular dynamics, and relaxations with a learned potential, and not DFT (74 atoms): 76 s on one shared H100.", "relaxations with a learned potential, and not DFT, 2 runs (74 to 81 atoms): 2 s each on one shared H100.", "rev-vdW-DF2 relaxation of a slab in our DFT code, 10 runs (74 to 81 atoms): 46 to 309 s each on 16 vCPUs (AMD EPYC, Intel Xeon).", "rev-vdW-DF2 single point on a slab in our DFT code, with a search for lower electronic states, 4 runs (74 to 81 atoms): 24 to 526 s each on 16 vCPUs (AMD EPYC).", "a search for a fragment's poses with the learned potential PET-MAD (71 atoms): 252 s on 16 vCPUs (AMD EPYC).", "a search for a fragment's poses among spectators with the learned potential PET-MAD (81 atoms): 246 s on 16 vCPUs (Intel Xeon).", "r²SCAN+rVV10 single point on a slab in our DFT code, with a search for lower electronic states, 2 runs (74 to 81 atoms): 152 to 238 s each on 16 vCPUs (AMD EPYC).", "optB88-vdW single point on a slab in our DFT code, with a search for lower electronic states, 2 runs (74 to 81 atoms): 42 to 86 s each on 16 vCPUs (AMD EPYC, Intel Xeon).", "RPBE single point on a slab in our DFT code, with a search for lower electronic states, 2 runs (74 to 81 atoms): 41 to 132 s each on 16 vCPUs (AMD EPYC, Intel Xeon).", "rev-vdW-DF2 force constants of an adsorbate by finite differences in our DFT code, 2 runs (81 atoms): 351 to 990 s each on 16 vCPUs (AMD EPYC, Intel Xeon)."]}